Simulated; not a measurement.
{"reaction": "ZnF2 + NH3 → ZnF(NH2) + HF", "what": "Exchange of F in zinc difluoride with NH3, in the gas", "ligands": {"NH2": "amido"}, "about": "Each species is calculated as one uncharged molecule in vacuum, in its lowest form found, whatever its form in a real solid, liquid or vapour. Molecules are chosen to fill series, and some have never been made.", "series": ["Exchange of F in MF2 with NH3, in the gas", "Exchange of X in ZnX2 with NH3, in the gas", "Exchange of F in ZnF2 with a co-reactant, in the gas"], "method": {"program": "Our DFT code, in Gaussian basis sets, with all electrons and scalar relativity (X2C).", "structures": "Shapes, conformers and spins were searched with the learned potential OrbMol-v2. The lowest few of each spin were then relaxed in PBE0-D3(BJ), which also gave the harmonic vibrations. That used x2c-TZVPPall on C and H, and the energies' basis on other atoms.", "energies": "Single points on those structures, each with a search for lower electronic states, in x2c-TZVPPall (quadruple zeta from K on) with added diffuse functions, and with no counterpoise correction. Open shells are unrestricted, and so is a singlet where that lowers it. Each species has the spin that is lowest in ωB97M-V, which is the main method. ωB97M(2) is a double hybrid.", "CCSD(T)": "On restricted Hartree–Fock orbitals, in x2c-TZVPPall, plus MP2's change on going to x2c-QZVPPall with added diffuse functions. Hf to Hg instead have cc-pwCVTZ-PP and cc-pwCVQZ-PP, with core potentials. The valence is correlated, with any shells just under it, and the rest is frozen. It isn't extrapolated to a complete basis.", "ωB97M-V in PySCF": "A repeat in a second code, PySCF, on the same structures, in def2-TZVPPD, which has core potentials beyond Kr and otherwise no relativity.", "thermal_terms": "An ideal gas at 1 bar, of rigid rotors with PBE0-D3(BJ)'s unscaled harmonic vibrations. The entropy of modes under about 100 cm⁻¹ is damped by Grimme's formula. Only one conformer counts, so entropies and free energies of floppy molecules are rough. All the methods share these terms, and the spin–orbit shift.", "charges_and_bond_orders": "Intrinsic charges and spin populations come from our DFT code's own form of intrinsic atomic orbitals, and bond orders are Wiberg–Mayer indices in similar orbitals.", "spin_orbit_coupling": "Only degenerate radicals' first-order lowering is counted, from their PBE0 orbitals, or for a free atom from our DFT code's built-in PBE atom."}, "check_against_measurements": "This reaction counts as unchecked, as the check had too few cases like it. On 30 measured exchange enthalpies (nearly all the mean, per ligand, of replacing all of a centre's halides, methyls or hydrides with HF or water), ωB97M-V is off by a mean of 5 kJ/mol (11%), and passes the marks that were set beforehand.", "check_of_the_search": "Of 139 random reactions that were searched again, with 2.5 times the effort and other random starts, 0 of 263 species and 2 of 32 saddles came out over 4 kJ/mol lower. The largest fall in a barrier was 41 kJ/mol (13%). The reaction enthalpies moved by a mean of 0.1 kJ/mol (0.04%). That leaves out 1 whose repeat hadn't ended.", "products_less_reactants": {"enthalpy_at_298_K_kJ_per_mol": {"ωB97M-V": 38.5, "PBE0-D3(BJ)": 35.3, "r²SCAN-D4": 39.8, "ωB97M(2)": 36.7, "CCSD(T)": 30.9, "ωB97M-V in PySCF": 39.5}, "agreement": "The 6 values agree on its sign. They span 9 kJ/mol, or 23% of ωB97M-V's.", "its_parts_kJ_per_mol": {"ωB97M-V electronic energy": 43.4, "spin–orbit shift": 0.0, "PBE0-D3(BJ) zero-point energy": -5.7, "heating to 298 K": 0.7}, "PBE0-D3(BJ)_entropy_at_298_K_J_per_mol_K": 12, "ωB97M-V_Gibbs_energy_at_1_bar_kJ_per_mol": {"298 K": 35, "500 K": 32, "700 K": 29}, "D3(BJ)_dispersion's_part_of_PBE0's_value_kJ_per_mol": -1.5}, "barrier": {"path": "One step, in the reactant's spin, in which one molecule of the co-reactant binds to the centre, and passes a hydrogen to the leaving ligand's donor atom. No other mechanism was searched, and one may be faster. Any complex of the two reactants isn't calculated here. Where a Lewis acid meets a base such as NH3 or H2O, the barrier from their complex can be higher by 100 kJ/mol or more.", "search": "It's the lowest found in 16 tries with the learned potential OrbMol-v2, refined in PBE0-D3(BJ). It was followed downhill to both sides in PBE0-D3(BJ) too.", "check_against_measurements": "This kind of step is unchecked, as the check had no such case. A check on 9 measured activation energies (of β-hydride elimination from alkyls of B, Al and Ga, and of the decay of SiH4, Si2H6 and GeH4) missed its marks, as only 5 gave a saddle in PBE0. With ωB97M-V added for such saddles, 9 of the same cases give one, and ωB97M-V is off by a mean of 10 kJ/mol (6.3%), and most on Si2H6, whose saddle lies under its products. Its changes between like molecules are 83% off, and too few are clear for a verdict.", "notes": ["The saddle lies below the separate reactants, which first bind to each other.", "In enthalpy the saddle lies below the separate products, so parting those takes more than this barrier."], "from_the_separate_reactants_to_the_saddle_without_tunnelling": {"enthalpy_at_298_K_kJ_per_mol": {"ωB97M-V": -9.2, "PBE0-D3(BJ)": -17.4, "r²SCAN-D4": -18.8, "ωB97M(2)": -8.5, "CCSD(T)": -17.1, "ωB97M-V in PySCF": -14.6}, "agreement": "The 6 values agree on its sign. They span 10 kJ/mol, or 112% of ωB97M-V's.", "its_parts_kJ_per_mol": {"ωB97M-V electronic energy": -2.4, "spin–orbit shift": 0.0, "PBE0-D3(BJ) zero-point energy": -1.0, "heating to 298 K": -5.8}, "PBE0-D3(BJ)_entropy_at_298_K_J_per_mol_K": -129, "ωB97M-V_Gibbs_energy_at_1_bar_kJ_per_mol": {"298 K": 29, "500 K": 56, "700 K": 82}, "D3(BJ)_dispersion's_part_of_PBE0's_value_kJ_per_mol": -4.7}, "saddle_in_PBE0-D3(BJ)": {"imaginary_wavenumber_cm⁻¹": 291, "breaking": [{"bond": "N–H", "length_Å": 1.377, "order": 0.41}, {"bond": "Zn–F", "length_Å": 2.214, "order": 0.09}], "forming": [{"bond": "F–H", "length_Å": 1.079, "order": 0.43}, {"bond": "Zn–N", "length_Å": 1.88, "order": 0.46}], "moving_hydrogen's_intrinsic_charge_e": 0.39, "centre's_intrinsic_charge_e": 1.48, "atoms_Å": "Zn 0.000 0.000 0.000; F -1.003 1.381 0.314; F 2.025 0.231 -0.867; N 0.814 -1.681 -0.212; H 1.764 -0.799 -0.678; H 1.023 -2.202 0.628; H 0.393 -2.317 -0.874"}}, "rates": {"method": "Transition-state theory for this one path, with no tunnelling or recrossing, for a free precursor molecule in 100 Pa of the co-reactant. It's capped where the step or its reverse would outrun the collisions of hard spheres 5 Å across. Where the two bind by over about 90 kJ/mol, most of the precursor can be held as their complex, and reacts more slowly than this. It's the forward rate alone, in the high-pressure limit, so a small molecule at a reactor's pressure can be far slower, and a surface far faster. The rates aren't checked against measurements, and an error of 10 kJ/mol changes one 8-fold at 300 °C. The methods share their entropies, whose error can be tenfold too, and isn't in the spread.", "200 °C": {"log10_of_the_rate_per_s": {"ωB97M-V": 3.4, "PBE0-D3(BJ)": 3.7, "r²SCAN-D4": 3.2, "ωB97M(2)": 3.6, "CCSD(T)": 4.2}, "spread_across_methods_in_powers_of_ten": 1.0, "in_ωB97M-V": {"set_by": "the products' parting", "ΔH_kJ_per_mol": 40, "log10_of_the_prefactor_of_exp(−ΔH/RT)_per_s": 7.8}}, "300 °C": {"log10_of_the_rate_per_s": {"ωB97M-V": 4.1, "PBE0-D3(BJ)": 4.4, "r²SCAN-D4": 4.0, "ωB97M(2)": 4.1, "CCSD(T)": 4.8}, "spread_across_methods_in_powers_of_ten": 0.8, "in_ωB97M-V": {"set_by": "the products' parting", "ΔH_kJ_per_mol": 40, "log10_of_the_prefactor_of_exp(−ΔH/RT)_per_s": 7.8}}, "400 °C": {"log10_of_the_rate_per_s": {"ωB97M-V": 4.1, "PBE0-D3(BJ)": 4.7, "r²SCAN-D4": 4.5, "ωB97M(2)": 4.0, "CCSD(T)": 4.7}, "spread_across_methods_in_powers_of_ten": 0.7, "in_ωB97M-V": {"set_by": "the saddle", "ΔH_kJ_per_mol": -9, "log10_of_the_prefactor_of_exp(−ΔH/RT)_per_s": 3.3}}}, "species": [{"species": "ZnF2", "name": "zinc difluoride", "formula": "F2Zn", "spin": "singlet", "starts_relaxed": {"by the learned potential": 8, "by DFT, until clearly higher": 3}, "in_PBE0-D3(BJ)": {"bonds_to_the_centre": [{"ligand": "F", "count": 2, "distances_Å": {"Zn–F": 1.718}, "bond_order": 0.41, "relaxed_force_constant_N_per_m": 433, "ligand's_intrinsic_charge_e": -0.77}], "angles_degrees": {"F–Zn–F": [180]}, "centre's_charge_e": {"intrinsic": 1.54, "Bader": 1.38}, "dipole_moment_D": 0.0, "highest_filled_level_eV": -10.58, "orbital_gap_eV": 8.65, "zero_point_energy_kJ_per_mol": 10.4, "entropy_at_298_K_J_per_mol_K": 252, "strongest_harmonic_infrared_bands_[cm⁻¹,km/mol]": [[170, 78], [787, 114]], "atoms_Å": "Zn 0.000 0.000 0.000; F -1.458 0.330 0.846; F 1.458 -0.330 -0.846"}}, {"species": "NH3", "name": "ammonia", "formula": "H3N", "smiles": "N", "spin": "singlet"}, {"species": "ZnF(NH2)", "name": "amidofluorozinc", "formula": "H2FNZn", "spin": "singlet", "starts_relaxed": {"by the learned potential": 24, "by DFT, until clearly higher": 3}, "in_PBE0-D3(BJ)": {"bonds_to_the_centre": [{"ligand": "F", "count": 1, "distances_Å": {"Zn–F": 1.731}, "bond_order": 0.35, "relaxed_force_constant_N_per_m": 407, "ligand's_intrinsic_charge_e": -0.79}, {"ligand": "NH2", "count": 1, "distances_Å": {"Zn–N": 1.795}, "bond_order": 0.64, "relaxed_force_constant_N_per_m": 315, "ligand's_intrinsic_charge_e": -0.62}], "angles_degrees": {"F–Zn–N": [175]}, "centre's_charge_e": {"intrinsic": 1.42, "Bader": 1.2}, "dipole_moment_D": 2.58, "highest_filled_level_eV": -7.58, "orbital_gap_eV": 6.43, "zero_point_energy_kJ_per_mol": 70.5, "entropy_at_298_K_J_per_mol_K": 283, "strongest_harmonic_infrared_bands_[cm⁻¹,km/mol]": [[502, 110], [614, 19], [760, 92], [810, 24], [3649, 19]], "atoms_Å": "Zn 0.000 0.000 0.000; F -0.568 0.404 -1.584; N 0.681 -0.509 1.581; H 0.025 -0.966 2.200; H 1.132 0.226 2.107"}}, {"species": "HF", "name": "hydrogen fluoride", "formula": "HF", "smiles": "F", "spin": "singlet"}], "run_times": ["search over shapes, conformers and spins, with the learned potential OrbMol-v2, 4 runs (2 to 5 atoms): 10 to 23 s each on 4 vCPUs (AMD EPYC).", "PBE0-D3(BJ) relaxations and vibrations, in our DFT code, 4 runs (2 to 5 atoms): 4 to 113 s each on 4 vCPUs (AMD EPYC).", "single points in four functionals, with PBE0's charges and bond orders, in our DFT code, 5 runs (2 to 7 atoms): 9 to 54 s each on 4 vCPUs (AMD EPYC).", "CCSD(T) in a triple-zeta basis, and MP2 in a quadruple-zeta one, in our DFT code, 3 runs (2 to 4 atoms): 3 to 9 s each on 4 vCPUs (AMD EPYC).", "CCSD(T) in a triple-zeta basis, and MP2 in a quadruple-zeta one, in our DFT code, 2 runs (5 to 7 atoms): 16 to 34 s each on 8 vCPUs (AMD EPYC).", "search for the saddle point, with the learned potential OrbMol-v2 (7 atoms): 82 s on 4 vCPUs (AMD EPYC).", "PBE0-D3(BJ) saddle search and vibrations, in our DFT code (7 atoms): 198 s on 4 vCPUs (AMD EPYC)."]}